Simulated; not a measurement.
{"material": "In₀.₅Ga₀.₅As/Hg₀.₅Cd₀.₅S on In₀.₅Ga₀.₅As(110)", "family": "junctions between semiconductors of different families", "design": {"substrate": "In0.5Ga0.5As", "face": "110", "first": "In0.5Ga0.5As", "second": "Hg0.5Cd0.5S"}, "junction": "In₀.₅Ga₀.₅As/Hg₀.₅Cd₀.₅S on In₀.₅Ga₀.₅As(110)", "substrate": "In0.5Ga0.5As", "face": "110", "method": "VASP. Each layer is strained to the substrate's lattice and relaxed in r²SCAN+rVV10. Its band edges are HSE06's, plus the shift that spin–orbit coupling gives the valence edge in r²SCAN. A superlattice of the two, relaxed in r²SCAN, lines them up. An alloy's conduction edge is the centre of its lowest unfolded valley. Its valence edge comes from the centre of its cell's three top levels, split again by the standard three-band formula, with its parents' calculated splitting under this strain and the cell's own strength of spin–orbit coupling.", "check_against_measurements": {"summary": "Against 14 measured junctions between families, the barrier for holes missed by 0.38 eV on average and by up to 0.75. Ten have germanium or its tin alloy as one side, six of them from one laboratory, and all ten steps came out too large in size. Only two join a III–V to a II–VI, and both came out about 0.2 eV too small. The other two, with silicon and copper chloride, came out 0.6 eV too small, and silicon-rich layers were left out of these rules after that was seen. Ten were measured on (001), where the offset depends on the interface's make-up, and all were calculated on (110). Barriers for electrons missed by 0.34 on average, their changes were no better than predicting none, and the gaps weren't scored.", "properties": {"barrier for holes": {"bar": "missed, with values 0.38 eV off on average against a bar of 0.34, though its error in a change is 0.17 where predicting no change has 0.49", "least_change_taken_as_resolved": "0.65 eV"}}, "failed": {"barrier for electrons": "an error in a change of 0.34 eV, against a bar of 0.17 and 0.33 for predicting no change"}}, "limits": "The atoms are at rest and the interfaces abrupt. Each layer is taken as coherent and uniform, whether or not it could be grown so. This method's gaps are mostly too small, by up to about 0.3 eV in cubic III–V compounds, 0.5 in cubic II–VI ones and 0.9 in ZnO, so it can close a narrow gap that is really open. Real interfaces between families mix and dope each other, which is left out. Against the centre of the top levels in cells of 256 atoms, in r²SCAN without spin–orbit coupling, an alloy's valence edge was mostly within 0.04 eV, but up to 0.12 too low in alloys of very unlike anions, whose highest, partly localised level lay up to 0.18 above it. The small cell also mixes the valleys, so the conduction edge can lie 0.3 eV above the cell's lowest level, and is then uncertain by about 0.1.", "definition": "A barrier is the step in energy that a carrier meets in passing from the first layer into the second, as the mean of the superlattice's two interfaces. For electrons it is the second layer's conduction edge less the first's, and for holes the first layer's valence edge less the second's.", "barriers_eV": {"HSE06": {"electrons": -0.383, "holes": 0.786}, "HSE06 with spin–orbit coupling": {"electrons": -0.383, "holes": 0.859}}, "alignment_as_calculated": "of type II, with electrons in the second layer and holes in the first, whose edges lie 0.30 eV apart (within the method's error of touching), though its smaller barrier is near enough to zero for the method's error to change the type", "first_layer": {"material": "In0.5Ga0.5As", "cell": "one special quasirandom structure of 32 atoms", "unstrained_a_by_Vegards_law_A": 5.869, "mean_strain_in_plane_percent": 0.0, "strain_along_growth_axis_percent": -0.05, "mean_tensile_stress_in_plane_GPa": 0.0, "mean_bond_lengths_A": {"Ga–As": 2.467, "In–As": 2.62}, "band_gap_eV": {"HSE06": 0.789, "HSE06 with spin–orbit coupling": 0.68}, "HSE06_valleys_above_conduction_edge_eV": {"Γ": [0.0], "L": [0.82, 0.81, 0.82, 0.82], "X": [1.32, 1.32, 1.2], "Δ": [1.34, 1.34, 1.23]}, "splitting_of_top_two_valence_bands_from_its_parents_under_this_strain_eV": 0.0, "small_cells_own_highest_level_above_the_valence_edge_eV": 0.022, "structure_before_relaxing": {"cell_A": [[8.3, 0.0, 0.0], [0.0, 11.738, 0.0], [0.0, 0.0, 8.3]], "symbols": ["In", "As", "In", "As", "Ga", "As", "In", "As", "In", "As", "In", "As", "In", "As", "Ga", "As", "Ga", "As", "In", "As", "Ga", "As", "Ga", "As", "In", "As", "Ga", "As", "Ga", "As", "Ga", "As"], "positions_A": [[0.0, 0.0, 1.038], [0.0, 1.467, 3.113], [2.075, 2.934, 3.113], [2.075, 4.402, 1.038], [0.0, 0.0, 5.188], [0.0, 1.467, 7.263], [2.075, 2.934, 7.263], [2.075, 4.402, 5.188], [0.0, 5.869, 1.038], [0.0, 7.336, 3.113], [2.075, 8.804, 3.113], [2.075, 10.271, 1.038], [0.0, 5.869, 5.188], [0.0, 7.336, 7.263], [2.075, 8.804, 7.263], [2.075, 10.271, 5.188], [4.15, 0.0, 1.038], [4.15, 1.467, 3.113], [6.225, 2.934, 3.113], [6.225, 4.402, 1.038], [4.15, 0.0, 5.188], [4.15, 1.467, 7.263], [6.225, 2.934, 7.263], [6.225, 4.402, 5.188], [4.15, 5.869, 1.038], [4.15, 7.336, 3.113], [6.225, 8.804, 3.113], [6.225, 10.271, 1.038], [4.15, 5.869, 5.188], [4.15, 7.336, 7.263], [6.225, 8.804, 7.263], [6.225, 10.271, 5.188]]}, "structure_after_relaxing": {"cell_A": [[8.3, 0.0, 0.0], [0.0, 11.738, 0.0], [0.0, 0.0, 8.296]], "symbols": ["In", "As", "In", "As", "Ga", "As", "In", "As", "In", "As", "In", "As", "In", "As", "Ga", "As", "Ga", "As", "In", "As", "Ga", "As", "Ga", "As", "In", "As", "Ga", "As", "Ga", "As", "Ga", "As"], "positions_A": [[-0.034, -0.05, 1.002], [0.004, 1.354, 3.219], [2.117, 2.882, 3.153], [2.07, 4.402, 1.042], [-0.037, -0.041, 5.223], [-0.105, 1.47, 7.151], [2.11, 2.888, 7.222], [2.183, 4.523, 5.186], [-0.043, 5.921, 0.996], [-0.109, 7.451, 3.108], [2.11, 8.854, 3.145], [2.18, 10.271, 0.932], [-0.036, 5.926, 5.221], [0.004, 7.563, 7.257], [2.113, 8.87, 7.221], [2.072, 10.379, 5.288], [4.188, -0.069, 0.999], [4.152, 1.24, 3.106], [6.188, 2.876, 3.146], [6.223, 4.28, 0.928], [4.182, -0.055, 5.216], [4.252, 1.355, 7.256], [6.184, 2.877, 7.218], [6.118, 4.402, 5.291], [4.187, 5.915, 1.002], [4.257, 7.336, 3.216], [6.187, 8.846, 3.148], [6.123, 10.164, 1.039], [4.19, 5.925, 5.224], [4.153, 7.448, 7.156], [6.194, 8.857, 7.226], [6.222, 10.272, 5.188]]}}, "second_layer": {"material": "Hg0.5Cd0.5S", "cell": "one special quasirandom structure of 32 atoms", "unstrained_a_by_Vegards_law_A": 5.886, "mean_strain_in_plane_percent": -0.29, "strain_along_growth_axis_percent": 0.28, "mean_tensile_stress_in_plane_GPa": -0.2, "mean_bond_lengths_A": {"Cd–S": 2.535, "Hg–S": 2.558}, "band_gap_eV": {"HSE06": 1.192, "HSE06 with spin–orbit coupling": 1.157}, "HSE06_valleys_above_conduction_edge_eV": {"Γ": [0.0], "L": [1.97, 1.97, 1.93, 1.93], "X": [3.09, 3.08, 3.08], "Δ": [3.13, 3.13, 3.11]}, "splitting_of_top_two_valence_bands_from_its_parents_under_this_strain_eV": 0.012, "small_cells_own_highest_level_above_the_valence_edge_eV": 0.001, "structure_before_relaxing": {"cell_A": [[8.3, 0.0, 0.0], [0.0, 11.738, 0.0], [0.0, 0.0, 8.339]], "symbols": ["Hg", "S", "Hg", "S", "Cd", "S", "Hg", "S", "Hg", "S", "Hg", "S", "Hg", "S", "Cd", "S", "Cd", "S", "Hg", "S", "Cd", "S", "Cd", "S", "Hg", "S", "Cd", "S", "Cd", "S", "Cd", "S"], "positions_A": [[0.0, 0.0, 1.042], [0.0, 1.467, 3.127], [2.075, 2.934, 3.127], [2.075, 4.402, 1.042], [0.0, 0.0, 5.212], [0.0, 1.467, 7.296], [2.075, 2.934, 7.296], [2.075, 4.402, 5.212], [0.0, 5.869, 1.042], [0.0, 7.336, 3.127], [2.075, 8.804, 3.127], [2.075, 10.271, 1.042], [0.0, 5.869, 5.212], [0.0, 7.336, 7.296], [2.075, 8.804, 7.296], [2.075, 10.271, 5.212], [4.15, 0.0, 1.042], [4.15, 1.467, 3.127], [6.225, 2.934, 3.127], [6.225, 4.402, 1.042], [4.15, 0.0, 5.212], [4.15, 1.467, 7.296], [6.225, 2.934, 7.296], [6.225, 4.402, 5.212], [4.15, 5.869, 1.042], [4.15, 7.336, 3.127], [6.225, 8.804, 3.127], [6.225, 10.271, 1.042], [4.15, 5.869, 5.212], [4.15, 7.336, 7.296], [6.225, 8.804, 7.296], [6.225, 10.271, 5.212]]}, "structure_after_relaxing": {"cell_A": [[8.3, 0.0, 0.0], [0.0, 11.738, 0.0], [0.0, 0.0, 8.348]], "symbols": ["Hg", "S", "Hg", "S", "Cd", "S", "Hg", "S", "Hg", "S", "Hg", "S", "Hg", "S", "Cd", "S", "Cd", "S", "Hg", "S", "Cd", "S", "Cd", "S", "Hg", "S", "Cd", "S", "Cd", "S", "Cd", "S"], "positions_A": [[-0.008, -0.01, 1.034], [-0.001, 1.443, 3.14], [2.077, 2.929, 3.133], [2.076, 4.398, 1.042], [-0.003, -0.009, 5.219], [-0.014, 1.462, 7.286], [2.082, 2.926, 7.298], [2.084, 4.412, 5.215], [-0.003, 5.882, 1.041], [-0.01, 7.354, 3.131], [2.085, 8.818, 3.139], [2.091, 10.267, 1.029], [-0.008, 5.88, 5.222], [-0.002, 7.366, 7.306], [2.079, 8.806, 7.303], [2.077, 10.284, 5.24], [4.151, 0.005, 1.039], [4.148, 1.43, 3.133], [6.221, 2.93, 3.138], [6.227, 4.384, 1.035], [4.156, -0.003, 5.224], [4.171, 1.449, 7.304], [6.225, 2.935, 7.304], [6.209, 4.398, 5.233], [4.156, 5.884, 1.037], [4.168, 7.335, 3.144], [6.223, 8.82, 3.134], [6.202, 10.25, 1.041], [4.151, 5.877, 5.217], [4.15, 7.348, 7.283], [6.218, 8.813, 7.298], [6.225, 10.267, 5.217]]}}, "superlattice_before_relaxing": {"cell_A": [[8.3, 0.0, 0.0], [0.0, 11.738, 0.0], [0.0, 0.0, 33.286]], "symbols": ["In", "As", "In", "As", "Ga", "As", "In", "As", "In", "As", "In", "As", "In", "As", "Ga", "As", "Ga", "As", "In", "As", "Ga", "As", "Ga", "As", "In", "As", "Ga", "As", "Ga", "As", "Ga", "As", "In", "As", "In", "As", "Ga", "As", "In", "As", "In", "As", "In", "As", "In", "As", "Ga", "As", "Ga", "As", "In", "As", "Ga", "As", "Ga", "As", "In", "As", "Ga", "As", "Ga", "As", "Ga", "As", "Hg", "S", "Hg", "S", "Cd", "S", "Hg", "S", "Hg", "S", "Hg", "S", "Hg", "S", "Cd", "S", "Cd", "S", "Hg", "S", "Cd", "S", "Cd", "S", "Hg", "S", "Cd", "S", "Cd", "S", "Cd", "S", "Hg", "S", "Hg", "S", "Cd", "S", "Hg", "S", "Hg", "S", "Hg", "S", "Hg", "S", "Cd", "S", "Cd", "S", "Hg", "S", "Cd", "S", "Cd", "S", "Hg", "S", "Cd", "S", "Cd", "S", "Cd", "S"], "positions_A": [[8.266, 11.688, 1.002], [0.004, 1.354, 3.219], [2.117, 2.882, 3.153], [2.07, 4.402, 1.042], [8.263, 11.697, 5.223], [8.195, 1.47, 7.151], [2.11, 2.888, 7.222], [2.183, 4.523, 5.186], [8.257, 5.921, 0.996], [8.191, 7.451, 3.108], [2.11, 8.854, 3.145], [2.18, 10.271, 0.932], [8.264, 5.926, 5.221], [0.004, 7.563, 7.257], [2.113, 8.87, 7.221], [2.072, 10.379, 5.288], [4.188, 11.669, 0.999], [4.152, 1.24, 3.106], [6.188, 2.876, 3.146], [6.223, 4.28, 0.928], [4.182, 11.683, 5.216], [4.252, 1.355, 7.256], [6.184, 2.877, 7.218], [6.118, 4.402, 5.291], [4.187, 5.915, 1.002], [4.257, 7.336, 3.216], [6.187, 8.846, 3.148], [6.123, 10.164, 1.039], [4.19, 5.925, 5.224], [4.153, 7.448, 7.156], [6.194, 8.857, 7.226], [6.222, 10.272, 5.188], [8.266, 11.688, 9.298], [0.004, 1.354, 11.515], [2.117, 2.882, 11.449], [2.07, 4.402, 9.338], [8.263, 11.697, 13.518], [8.195, 1.47, 15.447], [2.11, 2.888, 15.517], [2.183, 4.523, 13.482], [8.257, 5.921, 9.291], [8.191, 7.451, 11.403], [2.11, 8.854, 11.441], [2.18, 10.271, 9.227], [8.264, 5.926, 13.517], [0.004, 7.563, 15.553], [2.113, 8.87, 15.516], [2.072, 10.379, 13.584], [4.188, 11.669, 9.295], [4.152, 1.24, 11.402], [6.188, 2.876, 11.442], [6.223, 4.28, 9.224], [4.182, 11.683, 13.511], [4.252, 1.355, 15.551], [6.184, 2.877, 15.514], [6.118, 4.402, 13.586], [4.187, 5.915, 9.298], [4.257, 7.336, 11.511], [6.187, 8.846, 11.444], [6.123, 10.164, 9.335], [4.19, 5.925, 13.52], [4.153, 7.448, 15.452], [6.194, 8.857, 15.522], [6.222, 10.272, 13.484], [8.292, 11.728, 17.625], [8.299, 1.443, 19.731], [2.077, 2.929, 19.724], [2.076, 4.398, 17.634], [8.297, 11.729, 21.811], [8.286, 1.462, 23.878], [2.082, 2.926, 23.889], [2.084, 4.412, 21.806], [8.297, 5.882, 17.632], [8.29, 7.354, 19.722], [2.085, 8.818, 19.73], [2.091, 10.267, 17.62], [8.292, 5.88, 21.813], [8.298, 7.366, 23.897], [2.079, 8.806, 23.894], [2.077, 10.284, 21.831], [4.151, 0.005, 17.63], [4.148, 1.43, 19.724], [6.221, 2.93, 19.729], [6.227, 4.384, 17.626], [4.156, 11.735, 21.815], [4.171, 1.449, 23.896], [6.225, 2.935, 23.895], [6.209, 4.398, 21.824], [4.156, 5.884, 17.628], [4.168, 7.335, 19.735], [6.223, 8.82, 19.725], [6.202, 10.25, 17.632], [4.151, 5.877, 21.808], [4.15, 7.348, 23.874], [6.218, 8.813, 23.889], [6.225, 10.267, 21.808], [8.292, 11.728, 25.972], [8.299, 1.443, 28.079], [2.077, 2.929, 28.072], [2.076, 4.398, 25.981], [8.297, 11.729, 30.158], [8.286, 1.462, 32.225], [2.082, 2.926, 32.237], [2.084, 4.412, 30.154], [8.297, 5.882, 25.98], [8.29, 7.354, 28.07], [2.085, 8.818, 28.078], [2.091, 10.267, 25.967], [8.292, 5.88, 30.161], [8.298, 7.366, 32.245], [2.079, 8.806, 32.242], [2.077, 10.284, 30.179], [4.151, 0.005, 25.978], [4.148, 1.43, 28.072], [6.221, 2.93, 28.077], [6.227, 4.384, 25.974], [4.156, 11.735, 30.163], [4.171, 1.449, 32.243], [6.225, 2.935, 32.242], [6.209, 4.398, 30.172], [4.156, 5.884, 25.975], [4.168, 7.335, 28.082], [6.223, 8.82, 28.072], [6.202, 10.25, 25.98], [4.151, 5.877, 30.156], [4.15, 7.348, 32.222], [6.218, 8.813, 32.237], [6.225, 10.267, 30.156]]}, "superlattice_after_relaxing": {"cell_A": [[8.3, 0.0, 0.0], [0.0, 11.738, 0.0], [0.0, 0.0, 33.286]], "symbols": ["In", "As", "In", "As", "Ga", "As", "In", "As", "In", "As", "In", "As", "In", "As", "Ga", "As", "Ga", "As", "In", "As", "Ga", "As", "Ga", "As", "In", "As", "Ga", "As", "Ga", "As", "Ga", "As", "In", "As", "In", "As", "Ga", "As", "In", "As", "In", "As", "In", "As", "In", "As", "Ga", "As", "Ga", "As", "In", "As", "Ga", "As", "Ga", "As", "In", "As", "Ga", "As", "Ga", "As", "Ga", "As", "Hg", "S", "Hg", "S", "Cd", "S", "Hg", "S", "Hg", "S", "Hg", "S", "Hg", "S", "Cd", "S", "Cd", "S", "Hg", "S", "Cd", "S", "Cd", "S", "Hg", "S", "Cd", "S", "Cd", "S", "Cd", "S", "Hg", "S", "Hg", "S", "Cd", "S", "Hg", "S", "Hg", "S", "Hg", "S", "Hg", "S", "Cd", "S", "Cd", "S", "Hg", "S", "Cd", "S", "Cd", "S", "Hg", "S", "Cd", "S", "Cd", "S", "Cd", "S"], "positions_A": [[8.287, 11.758, 1.091], [-0.003, 1.519, 3.244], [2.118, 3.028, 3.21], [2.07, 4.524, 1.084], [8.263, 11.855, 5.245], [8.194, 1.632, 7.174], [2.107, 3.05, 7.268], [2.184, 4.686, 5.231], [8.238, 5.996, 1.037], [8.193, 7.616, 3.089], [2.109, 9.016, 3.203], [2.177, 10.365, 0.982], [8.264, 6.086, 5.211], [0.006, 7.714, 7.26], [2.113, 9.026, 7.273], [2.072, 10.535, 5.344], [4.158, 11.752, 1.088], [4.156, 1.403, 3.14], [6.187, 3.048, 3.206], [6.227, 4.388, 0.977], [4.182, 11.838, 5.24], [4.249, 1.517, 7.276], [6.183, 3.038, 7.274], [6.12, 4.564, 5.349], [4.208, 5.98, 1.088], [4.257, 7.499, 3.238], [6.187, 9.019, 3.202], [6.118, 10.303, 1.117], [4.193, 6.084, 5.247], [4.156, 7.608, 7.181], [6.2, 9.014, 7.275], [6.224, 10.425, 5.246], [8.272, 11.851, 9.314], [0.007, 1.513, 11.529], [2.121, 3.044, 11.513], [2.069, 4.557, 9.391], [8.266, 11.856, 13.526], [8.2, 1.652, 15.427], [2.127, 3.035, 15.562], [2.187, 4.7, 13.546], [8.258, 6.077, 9.296], [8.194, 7.621, 11.401], [2.111, 9.02, 11.503], [2.181, 10.427, 9.28], [8.267, 6.086, 13.498], [0.003, 7.665, 15.564], [2.085, 8.982, 15.579], [2.076, 10.538, 13.664], [4.189, 11.827, 9.304], [4.151, 1.397, 11.401], [6.186, 3.033, 11.503], [6.223, 4.437, 9.281], [4.183, 11.865, 13.51], [4.252, 1.532, 15.51], [6.171, 3.028, 15.557], [6.123, 4.578, 13.642], [4.184, 6.07, 9.314], [4.26, 7.503, 11.518], [6.19, 9.012, 11.479], [6.128, 10.329, 9.372], [4.195, 6.102, 13.522], [4.151, 7.604, 15.461], [6.218, 8.966, 15.539], [6.222, 10.431, 13.526], [8.287, 11.793, 17.403], [8.296, 1.252, 19.701], [2.058, 2.749, 19.712], [2.076, 4.351, 17.694], [8.298, 11.548, 21.784], [8.287, 1.281, 23.851], [2.085, 2.748, 23.864], [2.08, 4.239, 21.791], [8.287, 5.915, 17.422], [8.273, 7.162, 19.715], [2.074, 8.589, 19.682], [2.073, 10.152, 17.579], [8.282, 5.706, 21.804], [8.296, 7.198, 23.881], [2.082, 8.636, 23.833], [2.08, 10.107, 21.764], [4.162, -0.082, 17.556], [4.148, 1.268, 19.708], [6.236, 2.76, 19.631], [6.214, 4.261, 17.525], [4.152, 11.569, 21.8], [4.172, 1.265, 23.895], [6.225, 2.758, 23.833], [6.207, 4.209, 21.753], [4.152, 5.951, 17.404], [4.18, 7.157, 19.71], [6.228, 8.642, 19.669], [6.222, 10.12, 17.556], [4.153, 5.696, 21.774], [4.152, 7.173, 23.841], [6.216, 8.65, 23.843], [6.22, 10.098, 21.754], [8.285, 11.552, 25.95], [8.297, 1.274, 28.05], [2.081, 2.755, 28.025], [2.078, 4.231, 25.952], [8.303, 11.564, 30.132], [8.309, 1.323, 32.203], [2.088, 2.917, 32.406], [2.095, 4.191, 30.139], [8.298, 5.722, 25.971], [8.289, 7.173, 28.072], [2.086, 8.642, 28.009], [2.091, 10.094, 25.915], [8.309, 5.643, 30.132], [8.29, 7.282, 32.16], [2.094, 8.746, 32.234], [2.078, 10.121, 30.102], [4.153, -0.166, 25.996], [4.151, 1.251, 28.101], [6.217, 2.761, 27.993], [6.226, 4.218, 25.912], [4.144, 11.574, 30.219], [4.155, 1.253, 32.371], [6.216, 2.782, 32.223], [6.199, 4.201, 30.117], [4.155, 5.729, 25.951], [4.169, 7.156, 28.073], [6.224, 8.648, 28.054], [6.199, 10.068, 25.953], [4.14, 5.679, 30.134], [4.159, 7.23, 32.176], [6.204, 8.781, 32.284], [6.221, 10.121, 30.125]]}, "run_times": ["r²SCAN+rVV10 relaxation of a strained layer in VASP, 2 runs (32 atoms): 1,251 to 1,851 s each on 16 vCPUs (AMD EPYC).", "r²SCAN and HSE06 levels of a strained layer in VASP, 2 runs (32 atoms): 1,614 to 1,950 s each on 16 vCPUs (AMD EPYC).", "r²SCAN levels of a strained layer, without and with spin–orbit coupling, in VASP, 2 runs (32 atoms): 807 to 888 s each on 16 vCPUs (AMD EPYC).", "r²SCAN relaxation of the superlattice in VASP, 2 runs (128 atoms): 2,680 to 4,380 s each on 60 vCPUs (AMD EPYC, Intel Xeon)."]}